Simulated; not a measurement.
{"material": "I4/mmm WSi₂(110) on Pm-3m VRh₃(111)", "family": "joints between two conductors", "design": {"substrate": "VRh3", "film": "WSi2", "fit": 1}, "method": "One abrupt interface between two stoichiometric slabs in vacuum, at 0 K, with the film strained to the substrate. Indices are on the axes of each space group's standard setting. Each crystal was relaxed beforehand in r²SCAN+rVV10 in VASP. The learned potential PET-MAD ranked its faces and endings, and with D3 chose the arrangement, and but for magnetic metals and some other magnets set the film's thinning and inner displacements and each slab's far face, which DFT holds as they are. r²SCAN+rVV10 in our DFT code (PAW, 480 eV, dipole correction) relaxed up to 6 Å on each side of the interface, and the same atoms of each slab alone, for up to three pairs of endings. The values are those of the pair with the highest work of separation less the cost of its two cuts, which is the potential's less what the bare slabs gain in DFT.", "check_against_measurements": {"summary": "The works were compared with published values for 30 pairs. The 6 pairs of solid elements, whose values rest on estimated surface energies, were 0.27 J/m² off (root mean square), but the 24 of a metal on a carbide, nitride or boride, mostly measured as liquid drops and then raised by 28% (the median by which the solid metals' calculated surface energies exceed their liquids' measured surface tensions), were 1.3 J/m² too high on average, and their differences hardly beat predicting none (1.15 against 1.26 J/m²). The work functions of 41 faces, nearly all of elements, were 0.31 eV off, and 0.11 eV too low on average. Works between other compounds, and the distance, are unchecked. About a fifth of the library was added after this comparison: most of its magnets, ordered alloys and semimetals, every crystal of over 24 atoms, and those with Pr, Nd or a noble gas.", "properties": {"work of separation": {"bar": "missed, with an error in a change of 1.18 J/m², against a bar of 0.45 and 1.44 for predicting no change", "least_change_taken_as_resolved": "1.45 J/m²"}, "contact potential": {"bar": "missed, with an error in a change of 0.41 eV, against a bar of 0.30 and 0.82 for predicting no change", "least_change_taken_as_resolved": "0.45 eV"}}}, "warnings": ["Nothing tests how far the two crystals would react in time, or whether this interface could be grown. Other faces, endings or oxygen contents can give very different values."], "substrate": {"formula": "VRh3", "space_group": "Pm-3m", "lattice_lengths_A": [3.769, 3.769, 3.769], "face": "(111)", "cells_in_the_ending": 1, "outer_planes_before_relaxing": "VRh₃, VRh₃ at 2.2 Å", "on_the_relaxed_bare_face": "each element's outermost atom lies at a depth of 0.0 Å for Rh and 0.2 Å for V", "bare_work_function_eV": 5.16}, "film": {"formula": "WSi2", "space_group": "I4/mmm", "lattice_lengths_A": [3.204, 3.204, 7.795], "face": "(110)", "cells_in_the_ending": 1, "outer_planes_before_relaxing": "WSi₂, WSi₂ at 2.3 Å", "on_the_relaxed_bare_face": "each element's outermost atom lies at a depth of 0.0 Å for Si and 0.2 Å for W", "note": "The lattice lengths are the unstrained crystal's, and the bare levels the strained film's.", "bare_work_function_eV": 4.32}, "fit": "4 cells of WSi₂(110) on 3 of VRh₃(111), with [1-1-1] along [1-21], in 73.8 Å² and 144 atoms; the film is strained by +2.6% and +1.9% in the plane and −0.5% along its normal", "values": {"work_of_separation_J_per_m2": 5.25, "shortest_distance_across_A": 2.49, "contact_potential_eV": -0.84}, "standard_errors": {}, "definitions": {"work_of_separation_J_per_m2": "The energy to part the interface into two relaxed slabs, with the film still strained.", "shortest_distance_across_A": "The shortest distance between an atom of the substrate and one of the film.", "contact_potential_eV": "The film's work function less the substrate's, on the bare faces that join."}, "search": ["the learned potential PET-MAD, with D3's dispersion, relaxed 32 placings, and has a work of separation of 5.37 J/m² for this one", "VRh₃ ends, before relaxing and in one cell of its face, in VRh₃, VRh₃ at 2.2 Å", "WSi₂ ends, before relaxing and in one cell of its face, in WSi₂, WSi₂ at 2.3 Å"], "other_endings": [], "bonding": "shortest distance across 2.49 Å (Si–Rh, the film's atom first); contacts within 1.17 times their covalent radii and 0.7 Å of both atoms' shortest: Si–Rh 24.4 per nm² at 2.49–2.60 Å, W–Rh 12.2 per nm² at 2.66–2.76 Å, W–V 4.1 per nm² at 2.67–2.82 Å, Si–V 8.1 per nm² at 2.68–2.75 Å", "structure": {"cell_A": [[0.0, 9.233, 0.0], [-7.996, -4.616, 0.0], [0.0, 0.0, 38.4]], "symbols": "V Rh Rh Rh V Rh Rh Rh V Rh Rh Rh V Rh Rh Rh V Rh Rh Rh V Rh Rh Rh V Rh Rh Rh V Rh Rh Rh V Rh Rh Rh V Rh Rh Rh V Rh Rh Rh V Rh Rh Rh V Rh Rh Rh V Rh Rh Rh V Rh Rh Rh V Rh Rh Rh V Rh Rh Rh V Rh Rh Rh W Si Si W Si Si W Si Si W Si Si W Si Si W Si Si W Si Si W Si Si W Si Si W Si Si W Si Si W Si Si W Si Si W Si Si W Si Si W Si Si W Si Si W Si Si W Si Si W Si Si W Si Si W Si Si W Si Si W Si Si", "substrate_atoms": 72, "positions_from_the_learned_potential_A": [[-2.66, 1.54, 7.29], [-6.65, 3.83, 7.13], [-5.33, 1.57, 7.13], [-4.03, 3.84, 7.13], [-5.34, 3.08, 9.15], [-1.33, 0.77, 9.29], [-2.67, 3.09, 9.29], [-4.01, 0.77, 9.29], [-5.33, 0.0, 11.51], [-4.0, 2.31, 11.45], [-2.66, 0.0, 11.45], [-6.67, 2.31, 11.45], [-2.67, 1.54, 13.52], [-6.66, 3.84, 13.62], [-5.33, 1.54, 13.62], [-4.0, 3.85, 13.62], [-5.33, 3.08, 15.86], [-1.34, 0.76, 15.79], [-2.65, 3.07, 15.78], [-4.0, 0.78, 15.78], [-5.33, -0.01, 17.79], [-3.99, 2.32, 17.99], [-5.32, 4.61, 17.98], [-6.66, 2.3, 17.99], [-5.33, -3.08, 7.29], [-1.32, 3.83, 7.13], [-7.99, -3.05, 7.13], [-6.69, -0.77, 7.13], [-0.01, 3.08, 9.15], [-4.0, 5.39, 9.29], [-5.33, -1.53, 9.29], [-6.67, -3.85, 9.29], [-7.99, 4.62, 11.51], [-6.66, -2.31, 11.45], [-5.33, 4.62, 11.45], [-1.34, 2.31, 11.45], [-5.33, 6.15, 13.52], [-1.33, 3.85, 13.62], [-0.0, 1.54, 13.62], [-6.66, -0.77, 13.62], [-7.99, -1.54, 15.85], [-4.0, 5.39, 15.78], [-5.33, -1.54, 15.79], [-6.66, 5.38, 15.78], [-0.01, 0.01, 17.79], [-6.68, -2.35, 17.97], [-7.96, 0.0, 17.99], [-1.33, 2.32, 17.97], [-7.99, 1.54, 7.29], [-3.98, -0.78, 7.13], [-2.66, 6.19, 7.13], [-1.36, -0.77, 7.13], [-2.67, -1.53, 9.15], [-6.66, 0.77, 9.29], [-0.0, 7.7, 9.29], [-1.34, 5.38, 9.29], [-2.66, 4.62, 11.51], [-1.33, 6.92, 11.45], [-8.0, 0.0, 11.45], [-4.0, -2.31, 11.45], [-0.0, 6.16, 13.52], [-4.0, -0.77, 13.62], [-2.66, 6.16, 13.62], [-1.33, -0.77, 13.62], [-2.66, 7.69, 15.85], [-6.67, 0.77, 15.78], [-7.99, 3.07, 15.78], [-1.33, 5.39, 15.8], [-2.66, 4.62, 17.8], [-1.31, 6.95, 17.99], [-2.71, -0.0, 17.97], [-3.98, 6.91, 17.97], [-7.37, -2.73, 31.13], [-0.73, 4.23, 31.27], [-6.03, 4.17, 31.27], [-5.38, 3.05, 28.96], [-6.72, -3.87, 29.02], [-0.04, 3.04, 29.03], [-7.38, -2.73, 26.77], [-0.72, 4.21, 26.77], [-6.04, 4.18, 26.77], [-5.38, 3.05, 24.53], [-6.72, -3.86, 24.53], [-0.04, 3.03, 24.53], [-7.37, -2.71, 22.3], [-0.72, 4.19, 22.29], [-6.04, 4.21, 22.3], [-1.33, 0.71, 20.18], [-6.68, -3.86, 20.01], [-0.03, 3.05, 19.97], [-7.37, 1.89, 31.13], [-0.73, -0.39, 31.27], [-6.03, -0.44, 31.27], [-5.38, -1.57, 28.96], [-6.72, 0.75, 29.02], [-0.04, 7.65, 29.03], [-7.38, 1.89, 26.77], [-0.72, -0.4, 26.77], [-6.04, -0.43, 26.77], [-5.38, -1.57, 24.53], [-6.72, 0.76, 24.53], [-0.04, 7.65, 24.53], [-7.38, 1.89, 22.3], [-0.71, 8.81, 22.31], [-6.05, -0.4, 22.31], [-1.47, 5.3, 20.16], [-6.71, 0.75, 20.02], [-0.03, 7.66, 20.02], [-3.38, -0.42, 31.13], [-4.73, 1.92, 31.27], [-2.03, 6.48, 31.27], [-1.38, 5.35, 28.96], [-2.72, -1.56, 29.02], [-4.04, 0.73, 29.03], [-3.38, -0.42, 26.77], [-4.72, 1.91, 26.77], [-2.04, 6.49, 26.77], [-1.38, 5.36, 24.53], [-2.72, -1.56, 24.53], [-4.03, 0.72, 24.53], [-3.37, -0.41, 22.3], [-4.71, 1.89, 22.3], [-2.06, 6.51, 22.29], [-5.38, -1.51, 20.18], [-2.7, 7.67, 19.97], [-4.02, 0.75, 20.01], [-3.38, 4.2, 31.13], [-4.73, -2.7, 31.27], [-2.03, 1.87, 31.27], [-1.38, 0.74, 28.96], [-2.72, 3.05, 29.02], [-4.04, 5.35, 29.03], [-3.38, 4.2, 26.77], [-4.72, -2.71, 26.77], [-2.04, 1.88, 26.77], [-1.38, 0.74, 24.53], [-2.72, 3.06, 24.53], [-4.04, 5.34, 24.53], [-3.38, 4.2, 22.32], [-4.71, -2.71, 22.29], [-2.03, 1.89, 22.29], [-5.38, 3.05, 20.19], [-2.7, 3.03, 20.01], [-4.05, 5.38, 20.01]], "relaxed_positions_A": [[-2.66, 1.54, 7.29], [-6.65, 3.83, 7.13], [-5.33, 1.57, 7.13], [-4.03, 3.84, 7.13], [-5.34, 3.08, 9.15], [-1.33, 0.77, 9.29], [-2.67, 3.09, 9.29], [-4.01, 0.77, 9.29], [-5.33, 0.0, 11.51], [-4.0, 2.31, 11.45], [-2.66, 0.0, 11.45], [-6.67, 2.31, 11.45], [-2.67, 1.55, 13.54], [-6.66, 3.85, 13.61], [-5.33, 1.54, 13.61], [-4.0, 3.85, 13.61], [-5.32, 3.09, 15.85], [-1.34, 0.77, 15.79], [-2.65, 3.08, 15.79], [-4.0, 0.78, 15.79], [-5.32, -0.04, 17.83], [-4.01, 2.33, 18.0], [-5.32, 4.59, 18.0], [-6.64, 2.32, 17.97], [-5.33, -3.08, 7.29], [-1.32, 3.83, 7.13], [-7.99, -3.05, 7.13], [-6.69, -0.77, 7.13], [-0.01, 3.08, 9.15], [-4.0, 5.39, 9.29], [-5.33, -1.53, 9.29], [-6.67, -3.85, 9.29], [-7.99, 4.62, 11.51], [-6.66, -2.31, 11.45], [-5.33, 4.62, 11.45], [-1.34, 2.31, 11.45], [-5.33, 6.15, 13.55], [-1.33, 3.85, 13.63], [-0.0, 1.54, 13.62], [-6.66, -0.77, 13.62], [-7.99, -1.53, 15.86], [-3.99, 5.39, 15.79], [-5.33, -1.54, 15.8], [-6.65, 5.38, 15.79], [-0.03, 0.03, 17.83], [-6.66, -2.33, 17.98], [-7.97, 0.02, 18.0], [-1.33, 2.3, 17.99], [-7.99, 1.54, 7.29], [-3.98, -0.78, 7.13], [-2.66, 6.19, 7.13], [-1.36, -0.77, 7.13], [-2.67, -1.53, 9.15], [-6.66, 0.77, 9.29], [-0.0, 7.7, 9.29], [-1.34, 5.38, 9.29], [-2.66, 4.62, 11.51], [-1.33, 6.92, 11.45], [-8.0, 0.0, 11.45], [-4.0, -2.31, 11.45], [-0.0, 6.16, 13.54], [-4.0, -0.76, 13.63], [-2.66, 6.16, 13.63], [-1.33, -0.76, 13.62], [-2.66, 7.7, 15.86], [-6.66, 0.77, 15.78], [-7.99, 3.08, 15.78], [-1.32, 5.4, 15.8], [-2.63, 4.64, 17.85], [-1.3, 6.94, 18.0], [-2.69, 0.02, 17.98], [-4.0, 6.93, 17.99], [-7.39, -2.74, 31.22], [-0.75, 4.22, 31.36], [-6.05, 4.16, 31.36], [-5.4, 3.03, 29.05], [-6.74, -3.88, 29.11], [-0.06, 3.03, 29.11], [-7.4, -2.74, 26.85], [-0.74, 4.2, 26.85], [-6.06, 4.17, 26.85], [-5.4, 3.03, 24.61], [-6.74, -3.88, 24.6], [-0.06, 3.03, 24.6], [-7.38, -2.72, 22.36], [-0.73, 4.19, 22.34], [-6.06, 4.19, 22.36], [-1.35, 0.68, 20.22], [-6.69, -3.87, 20.04], [-0.04, 3.04, 19.99], [-7.39, 1.88, 31.22], [-0.75, -0.4, 31.36], [-6.05, -0.46, 31.36], [-5.4, -1.58, 29.05], [-6.74, 0.73, 29.11], [-0.06, 7.64, 29.11], [-7.4, 1.88, 26.85], [-0.74, -0.41, 26.85], [-6.06, -0.44, 26.85], [-5.4, -1.58, 24.61], [-6.74, 0.74, 24.61], [-0.06, 7.64, 24.61], [-7.39, 1.88, 22.37], [-0.72, 8.8, 22.37], [-6.07, -0.41, 22.36], [-1.51, 5.28, 20.19], [-6.72, 0.76, 20.05], [-0.04, 7.64, 20.05], [-3.4, -0.43, 31.22], [-4.75, 1.91, 31.36], [-2.05, 6.47, 31.36], [-1.4, 5.34, 29.05], [-2.74, -1.57, 29.11], [-4.06, 0.72, 29.11], [-3.4, -0.43, 26.85], [-4.74, 1.89, 26.85], [-2.06, 6.48, 26.85], [-1.4, 5.34, 24.61], [-2.74, -1.57, 24.6], [-4.06, 0.72, 24.6], [-3.38, -0.42, 22.36], [-4.72, 1.88, 22.36], [-2.06, 6.5, 22.33], [-5.4, -1.52, 20.22], [-2.71, 7.67, 19.98], [-4.04, 0.75, 20.04], [-3.4, 4.19, 31.22], [-4.75, -2.71, 31.36], [-2.05, 1.85, 31.36], [-1.4, 0.73, 29.05], [-2.74, 3.04, 29.11], [-4.06, 5.33, 29.11], [-3.4, 4.19, 26.85], [-4.74, -2.72, 26.85], [-2.06, 1.86, 26.85], [-1.4, 0.72, 24.61], [-2.74, 3.04, 24.6], [-4.06, 5.33, 24.6], [-3.39, 4.19, 22.35], [-4.73, -2.72, 22.34], [-2.05, 1.87, 22.34], [-5.42, 3.02, 20.23], [-2.73, 3.02, 20.03], [-4.08, 5.36, 20.02]], "largest_force_eV_per_A": 0.039}, "run_times": ["structure search with the learned potential PET-MAD and D3 (144 atoms): 133 s on 16 vCPUs (Intel Xeon).", "r²SCAN+rVV10 relaxation of a slab in our DFT code, 3 runs (72 to 144 atoms): 50 to 267 s each on 16 vCPUs (AMD EPYC, Intel Xeon).", "r²SCAN+rVV10 single point of a slab in our DFT code, 3 runs (72 to 144 atoms): 66 to 319 s each on 16 vCPUs (AMD EPYC, Intel Xeon)."]}